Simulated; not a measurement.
{"reaction": "Zn(NCO)2 → Zn(NCO) + NCO", "what": "Loss of NCO from bis(isocyanato)zinc as a radical, in the gas", "ligands": {"NCO": "isocyanato"}, "about": "Each species is calculated as one uncharged molecule in vacuum, in its lowest form found, whatever its form in a real solid, liquid or vapour. Molecules are chosen to fill series, and some have never been made.", "series": ["Loss of NCO from M(NCO)2 as a radical, in the gas", "Loss of X from ZnX2 as a radical, in the gas", "Loss of NCO from Zn(NCO)Z as a radical, in the gas"], "method": {"program": "The DFT code, in Gaussian basis sets, with all electrons and scalar relativity (X2C).", "structures": "Shapes, conformers and spins were searched with the learned potential OrbMol-v2. The lowest few of each spin were then relaxed in PBE0-D3(BJ), which also gave the harmonic vibrations. That used x2c-TZVPPall on C and H, and the energies' basis on other atoms.", "energies": "Single points on those structures, each with a search for lower electronic states, in x2c-TZVPPall (quadruple zeta from K on) with added diffuse functions, and with no counterpoise correction. Open shells are unrestricted, and so is a singlet where that lowers it. Each species has the spin that is lowest in ωB97M-V, which is the main method. ωB97M(2) is a double hybrid.", "CCSD(T)": "On restricted Hartree–Fock orbitals, in x2c-TZVPPall, plus MP2's change on going to x2c-QZVPPall with added diffuse functions. Hf to Hg instead have cc-pwCVTZ-PP and cc-pwCVQZ-PP, with core potentials. The valence is correlated, with any shells just under it, and the rest is frozen. It isn't extrapolated to a complete basis.", "thermal_terms": "An ideal gas at 1 bar, of rigid rotors with PBE0-D3(BJ)'s unscaled harmonic vibrations. The entropy of modes under about 100 cm⁻¹ is damped by Grimme's formula. Only one conformer counts, so entropies and free energies of floppy molecules are rough. All the methods share these terms, and the spin–orbit shift.", "charges_and_bond_orders": "Intrinsic charges and spin populations come from the DFT code's own form of intrinsic atomic orbitals, and bond orders are Wiberg–Mayer indices in similar orbitals.", "spin_orbit_coupling": "Only degenerate radicals' first-order lowering is counted, from their PBE0 orbitals, or for a free atom from the DFT code's built-in PBE atom."}, "check_against_measurements": "This reaction counts as unchecked, as the check had too few cases like it. On 36 measured main-group bond enthalpies (nearly all to H, halogens or alkyls, and none of them to Ga or In), ωB97M-V is off by a mean of 10 kJ/mol (3.1%), and passes the marks that were set beforehand.", "check_of_the_search": "Of 139 random reactions that were searched again, with 2.5 times the effort and other random starts, 0 of 263 species and 2 of 32 saddles came out over 4 kJ/mol lower. The largest fall in a barrier was 41 kJ/mol (13%). The reaction enthalpies moved by a mean of 0.1 kJ/mol (0.04%). That leaves out 1 whose repeat hadn't ended.", "products_less_reactants": {"enthalpy_at_298_K_kJ_per_mol": {"ωB97M-V": 425.6, "PBE0-D3(BJ)": 419.0, "r²SCAN-D4": 412.3, "ωB97M(2)": 431.1, "CCSD(T)": 439.4}, "agreement": "The 5 values agree on its sign. They span 27 kJ/mol, or 6% of ωB97M-V's.", "its_parts_kJ_per_mol": {"ωB97M-V electronic energy": 435.4, "spin–orbit shift": -0.5, "PBE0-D3(BJ) zero-point energy": -10.0, "heating to 298 K": 0.8}, "PBE0-D3(BJ)_entropy_at_298_K_J_per_mol_K": 162, "ωB97M-V_Gibbs_energy_at_1_bar_kJ_per_mol": {"298 K": 377, "500 K": 343, "700 K": 308}, "D3(BJ)_dispersion's_part_of_PBE0's_value_kJ_per_mol": 4.1}, "the_broken_bond_in_PBE0-D3(BJ)": {"ligand": "NCO", "distances_Å": {"Zn–N": 1.768}, "bond_order": 0.43, "relaxed_force_constant_N_per_m": 339, "ligand's_intrinsic_charge_e": -0.73, "ligand's_Bader_charge_e": -0.63, "electronic_energy_to_part_the_unrelaxed_fragments_kJ_per_mol": 436, "their_relaxation_afterwards_kJ_per_mol": {"the rest": -5, "the ligand": -3}}, "ceilings_on_the_rate": {"method": "A rough ceiling, as no path was searched: the equilibrium constant, times the rate at which the two products would rejoin if every collision of hard spheres 5 Å across did so, and at most kT/h. A barrier to rejoining, a change of spin or the need to line up makes the real rate lower, perhaps by powers of ten. It's the forward rate alone, in the high-pressure limit, so a small molecule at a reactor's pressure can be far slower, and a surface far faster. The rates aren't checked against measurements, and an error of 10 kJ/mol changes one 8-fold at 300 °C. The methods share their entropies, whose error can be tenfold too, and isn't in the spread.", "200 °C": {"log10_of_the_rate_per_s": {"ωB97M-V": -28.5, "PBE0-D3(BJ)": -27.8, "r²SCAN-D4": -27.0, "ωB97M(2)": -29.1, "CCSD(T)": -30.0}, "spread_across_methods_in_powers_of_ten": 3.0, "in_ωB97M-V": {"set_by": "the products' parting", "ΔH_kJ_per_mol": 424, "log10_of_the_prefactor_of_exp(−ΔH/RT)_per_s": 18.3}}, "300 °C": {"log10_of_the_rate_per_s": {"ωB97M-V": -20.3, "PBE0-D3(BJ)": -19.7, "r²SCAN-D4": -19.1, "ωB97M(2)": -20.8, "CCSD(T)": -21.5}, "spread_across_methods_in_powers_of_ten": 2.5, "in_ωB97M-V": {"set_by": "the products' parting", "ΔH_kJ_per_mol": 423, "log10_of_the_prefactor_of_exp(−ΔH/RT)_per_s": 18.3}}, "400 °C": {"log10_of_the_rate_per_s": {"ωB97M-V": -14.5, "PBE0-D3(BJ)": -14.0, "r²SCAN-D4": -13.5, "ωB97M(2)": -14.9, "CCSD(T)": -15.6}, "spread_across_methods_in_powers_of_ten": 2.1, "in_ωB97M-V": {"set_by": "the products' parting", "ΔH_kJ_per_mol": 423, "log10_of_the_prefactor_of_exp(−ΔH/RT)_per_s": 18.3}}}, "species": [{"species": "Zn(NCO)2", "name": "bis(isocyanato)zinc", "formula": "C2N2O2Zn", "spin": "singlet", "starts_relaxed": {"by the learned potential": 32, "by DFT, until clearly higher": 3}, "in_PBE0-D3(BJ)": {"bonds_to_the_centre": [{"ligand": "NCO", "count": 2, "distances_Å": {"Zn–N": 1.768}, "bond_order": 0.43, "relaxed_force_constant_N_per_m": 339, "ligand's_intrinsic_charge_e": -0.73}], "angles_degrees": {"N–Zn–N": [175]}, "centre's_charge_e": {"intrinsic": 1.46, "Bader": 1.26}, "dipole_moment_D": 0.61, "highest_filled_level_eV": -8.57, "orbital_gap_eV": 7.11, "zero_point_energy_kJ_per_mol": 70.1, "entropy_at_298_K_J_per_mol_K": 365, "strongest_harmonic_infrared_bands_[cm⁻¹,km/mol]": [[573, 77], [636, 36], [653, 36], [2362, 2991], [2393, 255]], "atoms_Å": "Zn 0.000 0.000 0.000; O 0.613 -0.412 -3.952; C 0.576 -0.148 -2.816; N 0.582 0.165 -1.661; O -1.765 -0.907 3.497; C -1.149 -0.507 2.590; N -0.489 -0.059 1.698"}}, {"species": "Zn(NCO)", "name": "(isocyanato)zinc", "formula": "CNOZn", "spin": "doublet", "⟨S²⟩_in_ωB97M-V": 0.752, "starts_relaxed": {"by the learned potential": 16, "by DFT, until clearly higher": 3}, "in_PBE0-D3(BJ)": {"bonds_to_the_centre": [{"ligand": "NCO", "count": 1, "distances_Å": {"Zn–N": 1.85}, "bond_order": 0.37, "relaxed_force_constant_N_per_m": 225, "ligand's_intrinsic_charge_e": -0.82}], "centre's_charge_e": {"intrinsic": 0.82, "Bader": 0.65}, "centre's_intrinsic_spin_population": 0.81, "dipole_moment_D": 3.76, "highest_filled_level_eV": -6.81, "orbital_gap_eV": 3.2, "zero_point_energy_kJ_per_mol": 33.3, "entropy_at_298_K_J_per_mol_K": 295, "strongest_harmonic_infrared_bands_[cm⁻¹,km/mol]": [[452, 53], [642, 16], [669, 17], [1411, 8], [2319, 1457]], "atoms_Å": "Zn 0.000 0.000 0.000; O -0.991 -1.279 3.625; C -0.506 -1.163 2.566; N 0.026 -1.097 1.489"}}, {"species": "NCO", "name": "the neutral radical of the isocyanato ligand", "formula": "CNO", "smiles": "[N]=C=O", "spin": "doublet", "⟨S²⟩_in_ωB97M-V": 0.764}], "run_times": ["search over shapes, conformers and spins, with the learned potential OrbMol-v2, 3 runs (3 to 7 atoms): 10 to 31 s each on 4 vCPUs (AMD EPYC).", "PBE0-D3(BJ) relaxations and vibrations, in the DFT code, 3 runs (3 to 7 atoms): 67 to 464 s each on 4 vCPUs (AMD EPYC, Intel Xeon).", "single points in four functionals, with PBE0's charges and bond orders, in the DFT code, 3 runs (3 to 7 atoms): 20 to 83 s each on 4 vCPUs (AMD EPYC).", "CCSD(T) in a triple-zeta basis, and MP2 in a quadruple-zeta one, in the DFT code, 2 runs (4 to 7 atoms): 33 to 80 s each on 8 vCPUs (AMD EPYC).", "CCSD(T) in a triple-zeta basis, and MP2 in a quadruple-zeta one, in the DFT code (3 atoms): 20 s on 4 vCPUs (AMD EPYC).", "PBE0-D3(BJ) single points of the two unrelaxed fragments, in the DFT code (4 atoms): 11 s on 4 vCPUs (AMD EPYC)."]}